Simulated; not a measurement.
{"formula": "La4AgGaO", "space_group": "Cmcm", "property": "Bader charges", "method": {"name": "r²SCAN, with Bader's analysis of the density", "program": "our DFT code", "known_error": "In our tests on over 100 crystals, our DFT code's and VASP's mean charges of an element differed by 0.01 e in the median, and by about 0.3 e at most, in perchlorates, where our DFT code's match a calculation with all the electrons."}, "notes": ["A Bader charge is not an oxidation state: in a salt it's usually smaller, and in an alloy it also counts how the atoms share the space.", "Our own script averages the atoms' charges, and gives any maximum of the density on a bond between two like atoms of a non-metal or metalloid to those atoms.", "Electrons between the atoms, as in an electride, count as an atom's unless the density has a maximum there.", "The remaining notes are on the crystal's structure and ground state.", "r²SCAN puts Cu's and Ag's filled d levels too high, so such a compound's gap is typically 0.6 to 1.1 eV too narrow, and can close."], "values": {"mean_charges_e": {"La": 1.28, "Ag": -1.79, "Ga": -1.89, "O": -1.46}, "mean_basin_volumes_Å3": {"La": 26.2, "Ag": 37.5, "Ga": 37.6, "O": 13.4}}, "structure": {"cell": {"a": 7.109, "b": 15.296, "c": 7.11}, "sites": [["La", "4c", 0, 0.0664, 0.25], ["La", "4c", 0, 0.4319, 0.25], ["La", "8d", 0.25, 0.25, 0], ["Ag", "4c", 0, 0.6202, 0.25], ["Ga", "4c", 0, 0.8715, 0.25], ["O", "4c", 0, 0.2487, 0.25]], "relaxed_in": "r²SCAN", "starting_structure": "a calculated one from the Alexandria database"}, "ground_state": {"method": "r²SCAN", "program": "our DFT code", "energy_above_hull_meV_per_atom": 50, "magnetic_order": "none"}, "run_times": {"this_property": ["Our DFT code, r²SCAN single point with Bader charges (14 atoms, 300 k-points): 14 s on 16 vCPUs (AMD EPYC)."]}}